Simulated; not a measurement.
{"material": "amorphous SiO₂/largely crystalline HfO₂ with an oxide layer of 50% C and 50% Ca", "family": "dipole layers between amorphous silica and largely crystalline hafnia", "design": {"dopant": "C", "codopant": "Ca", "share": 50}, "added_cations_1e14_per_cm2": {"C": 3.63, "Ca": 3.63}, "method": "Learned potentials made this structure. NEP89 quenched the two films, and PET-MAD relaxed them, and then, with every mass set to 25 u, melted the middle of the stack at 5000 K, held it at 3200 K for 4.5 ps, cooled it to 1400 K in 9 ps and then to 100 K, and relaxed it. r²SCAN at 500 eV (PAW, Γ point, dipole correction) then relaxed it for up to 12 steps, towards 0.12 eV/Å. Atoms tagged 0 stayed where the potentials put them, and those tagged 2 moved as one body. The undoped stacks' and crystalline oxides' values were calculated beforehand in the DFT code, with the same PAW files. A threshold shift is the vacuum step of a blank, which is the same stack with a layer of HfO₂, less this stack's. In trials with C alone, no chain of bonds joined the silica to the hafnia in 12 of 16 cells. The shift of such a cell is that of two separate faces with the oxide between them, and not of a bonded gate stack. About half of the carbon was free CO₂.", "check_against_measurements": "This method missed its check: for six elements, differences between mean shifts were 0.32 V off, where 0.25 was allowed and predicting no change gives 0.44. That supports a large change's direction, and not its size. The other quantities are unchecked. No measured shift was compared for C. No measured shift was compared for Ca.", "limits": "There is no silicon channel, gate metal or fixed charge, and the layer was put at the interface by hand. The potentials have no explicit long-range electrostatics. PET-MAD's energies favour large dipoles more than r²SCAN's do, so it probably exaggerates differences between layers. The slab's free faces can set its gap. The melt's height is fixed by an assumed volume for each oxide, which the added thickness mostly repeats.", "note": "This is one small glass. Its step scatters from glass to glass by 0.6 to 1.2 V, depending on the layer, so only the mean of many is a prediction. A state's shares are as the DFT code divides it among the atoms, and another division would give other shares.", "zero_of_the_shifts": "The blank only adds HfO₂ to HfO₂, which should shift nothing, yet its vacuum step lies 0.26 ± 0.05 V from that of the stack with no layer, for an unknown cause. So the zero of these shifts is unsure by about that much, and those from the blank were mostly more negative than the measured ones.", "threshold_shift_of_all_cells_V": {"mean": -0.777, "standard_error": 0.092, "cells": 124, "mean_from_the_stack_with_no_layer": -0.517}, "r2SCAN": {"vacuum_step_hafnia_less_silica_eV": -0.011, "slab_gap_eV": 3.743, "highest_filled_state_shares": {"O": 0.93, "Si": 0.0, "Hf": 0.03, "Ca": 0.02, "C": 0.01}, "lowest_empty_state_shares": {"O": 0.64, "Si": 0.36, "Hf": 0.0, "Ca": 0.0, "C": 0.0}, "threshold_shift_V": -1.811, "largest_force_left_eV_per_angstrom": 0.482, "dopants": {"C": {"effective_coordination_number": 2.38, "oxygen_bond_angstrom": 1.215, "share_of_its_oxygens_on_Si": 0.1, "share_of_its_oxygens_on_Hf": 0.3}, "Ca": {"effective_coordination_number": 4.75, "oxygen_bond_angstrom": 2.335, "share_of_its_oxygens_on_Si": 0.41, "share_of_its_oxygens_on_Hf": 0.53}}, "Si_O_Si_bridges": 45, "oxygens_on_one_Si": 6, "O_O_bonds": 0}, "structure_from_the_learned_potentials": {"cell_angstrom": [10.5, 10.5, 29.0], "elements": "O O Si O O O O O O Si Si Si Si O O Si O Si O O O Si Si O O Si O O Si O O O O Si O Si Si O O Si O O O O O O O O Si O O O Si O O O O Si Si Si Si O Si Si O O O O O Si O O Hf O O Hf O Hf Hf O O O Hf Hf O O Hf O Hf O Hf O O O Hf O Hf O O O O O Hf O O O O O O O O O O O O O O O O Hf O O Hf Hf O O O Hf O O Hf Hf O O O Hf O O Hf Hf O Hf Hf Hf O O O Ca Ca O O C C Ca Ca C O C O O O O O O", "tags": "11001001010010001110111011101010100111100110100101100101011000010011101021212121212121112222221211111221222211121111211111121122221122221221212211111111111111111111", "positions_angstrom": [[6.348, 6.59, 11.46], [4.569, 8.527, 9.813], [0.344, 5.976, 6.101], [9.718, 9.804, 5.289], [4.459, 2.212, 10.128], [4.152, 6.838, 7.788], [7.251, 0.693, 5.174], [6.142, 9.121, 11.984], [0.529, 8.757, 7.408], [4.426, 1.664, 11.671], [0.458, 9.596, 8.78], [3.5, 6.407, 6.361], [3.472, 8.397, 14.258], [6.832, 5.11, 6.651], [0.654, 3.058, 7.832], [5.507, 4.121, 6.519], [6.569, 10.305, 9.688], [9.457, 9.143, 11.246], [8.1, 5.214, 9.148], [6.113, 8.684, 7.793], [1.469, 2.197, 10.341], [5.472, 3.303, 9.582], [7.053, 7.821, 12.221], [4.323, 5.068, 5.904], [0.284, 8.475, 11.928], [1.72, 9.136, 11.63], [2.651, 7.932, 15.659], [5.189, 3.599, 8.027], [0.408, 2.133, 9.142], [5.562, 2.706, 5.647], [10.306, 9.181, 14.972], [8.28, 10.356, 7.377], [3.077, 2.236, 12.41], [6.818, 10.139, 8.06], [4.544, 0.043, 5.257], [1.616, 1.751, 11.898], [6.397, 5.047, 11.869], [4.259, 0.091, 11.288], [9.618, 9.241, 9.604], [5.759, 1.071, 5.811], [3.595, 9.379, 7.408], [4.648, 7.244, 14.186], [7.027, 2.768, 9.642], [9.48, 6.137, 7.03], [0.342, 2.479, 12.663], [8.721, 3.647, 7.381], [3.735, 7.748, 5.399], [1.686, 9.218, 9.927], [0.486, 8.895, 5.774], [9.549, 2.818, 9.882], [8.447, 7.914, 11.488], [1.92, 6.02, 6.578], [4.563, 8.34, 8.212], [0.593, 1.37, 14.589], [1.916, 9.595, 5.329], [5.376, 4.438, 10.759], [0.292, 7.362, 5.204], [5.393, 9.64, 10.656], [6.057, 6.493, 14.472], [8.717, 0.44, 5.905], [3.476, 9.358, 5.779], [0.119, 4.393, 5.622], [10.071, 3.192, 6.616], [8.244, 3.799, 9.968], [9.642, 1.796, 5.904], [0.574, 0.648, 8.404], [2.721, 8.387, 12.728], [1.577, 0.181, 12.106], [6.128, 5.076, 13.507], [8.234, 5.179, 7.518], [9.009, 0.024, 11.853], [5.866, 0.78, 7.407], [6.56, 5.89, 22.3], [1.033, 3.29, 17.823], [4.811, 7.003, 22.009], [6.388, 6.893, 18.049], [6.559, 4.516, 23.772], [4.592, 4.517, 19.646], [1.313, 3.226, 23.4], [6.46, 8.213, 19.796], [3.062, 4.517, 23.771], [6.575, 0.302, 20.12], [8.311, 8.476, 23.396], [3.308, 1.655, 18.407], [1.314, 9.731, 21.813], [3.103, 0.348, 20.134], [8.455, 4.464, 19.674], [7.999, 2.775, 18.784], [3.06, 5.89, 22.297], [3.06, 9.766, 23.772], [10.061, 0.643, 22.296], [10.061, 4.519, 23.772], [3.061, 2.076, 23.826], [6.561, 7.326, 23.825], [1.301, 9.599, 19.608], [1.312, 4.48, 21.816], [10.067, 7.038, 18.383], [10.078, 5.789, 20.119], [4.922, 8.204, 17.741], [6.454, 6.191, 16.009], [8.225, 7.981, 18.065], [8.309, 4.481, 21.817], [8.311, 3.226, 23.399], [3.019, 8.394, 19.434], [10.061, 2.078, 23.824], [3.06, 7.325, 23.822], [4.811, 1.754, 22.009], [10.061, 7.329, 23.824], [2.882, 3.247, 19.606], [9.944, 7.111, 15.934], [10.053, 8.407, 19.867], [8.309, 9.73, 21.812], [0.309, 4.317, 15.932], [10.062, 0.379, 20.212], [10.182, 3.252, 19.959], [4.487, 5.778, 18.097], [8.31, 7.005, 22.008], [2.998, 5.662, 20.271], [6.549, 5.416, 19.871], [6.604, 1.457, 18.112], [4.861, 0.295, 18.136], [6.612, 2.04, 16.25], [9.958, 1.706, 18.693], [6.561, 0.64, 22.299], [3.202, 1.686, 16.479], [5.167, 2.803, 18.745], [10.06, 9.769, 23.765], [1.312, 8.476, 23.396], [4.811, 9.728, 21.815], [1.312, 1.757, 22.009], [8.205, 9.406, 19.66], [1.346, 4.542, 19.637], [4.812, 4.478, 21.814], [6.562, 2.076, 23.825], [6.562, 9.767, 23.771], [4.812, 8.474, 23.398], [1.411, 5.979, 18.16], [8.311, 1.757, 22.008], [3.061, 0.64, 22.3], [2.949, 7.336, 17.649], [1.311, 7.006, 22.007], [4.826, 9.435, 19.621], [10.06, 5.891, 22.3], [4.812, 3.225, 23.398], [8.989, 5.244, 14.019], [9.138, 2.362, 14.064], [0.592, 5.622, 13.132], [8.126, 3.764, 15.855], [4.821, 1.408, 14.933], [7.858, 4.241, 11.537], [1.075, 8.478, 17.816], [0.266, 3.428, 16.765], [10.132, 8.146, 15.45], [1.86, 10.496, 15.885], [7.881, 1.751, 12.219], [10.346, 2.029, 13.863], [1.291, 0.665, 18.266], [10.058, 5.418, 13.582], [5.658, 1.914, 12.657], [3.806, 9.937, 14.583], [7.186, 7.491, 13.803], [9.826, 2.49, 16.732], [8.661, 5.426, 17.953], [8.41, 0.307, 18.185]]}, "structure_after_r2SCAN": {"cell_angstrom": [10.5, 10.5, 29.0], "elements": "O O Si O O O O O O Si Si Si Si O O Si O Si O O O Si Si O O Si O O Si O O O O Si O Si Si O O Si O O O O O O O O Si O O O Si O O O O Si Si Si Si O Si Si O O O O O Si O O Hf O O Hf O Hf Hf O O O Hf Hf O O Hf O Hf O Hf O O O Hf O Hf O O O O O Hf O O O O O O O O O O O O O O O O Hf O O Hf Hf O O O Hf O O Hf Hf O O O Hf O O Hf Hf O Hf Hf Hf O O O Ca Ca O O C C Ca Ca C O C O O O O O O", "tags": "11001001010010001110111011101010100111100110100101100101011000010011101021212121212121112222221211111221222211121111211111121122221122221221212211111111111111111111", "positions_angstrom": [[6.316, 6.476, 11.331], [4.576, 8.457, 9.804], [0.344, 5.976, 6.101], [9.718, 9.804, 5.289], [4.361, 2.123, 9.969], [4.152, 6.838, 7.788], [7.251, 0.693, 5.174], [6.137, 9.03, 11.934], [0.529, 8.757, 7.408], [4.347, 1.586, 11.506], [0.458, 9.596, 8.78], [3.5, 6.407, 6.361], [3.451, 8.26, 13.954], [6.832, 5.11, 6.651], [0.654, 3.058, 7.832], [5.507, 4.121, 6.519], [6.555, 10.294, 9.688], [9.435, 9.053, 11.177], [8.079, 5.168, 9.138], [6.113, 8.684, 7.793], [1.434, 2.135, 10.35], [5.444, 3.201, 9.537], [7.042, 7.707, 12.075], [4.323, 5.068, 5.904], [0.269, 8.334, 11.771], [1.692, 9.041, 11.503], [2.536, 7.793, 15.251], [5.189, 3.599, 8.027], [0.402, 2.115, 9.13], [5.562, 2.706, 5.647], [10.051, 9.0, 14.376], [8.28, 10.356, 7.377], [3.042, 2.106, 12.347], [6.818, 10.139, 8.06], [4.544, 0.043, 5.257], [1.552, 1.642, 11.893], [6.382, 4.933, 11.753], [4.201, 0.006, 11.195], [9.6, 9.26, 9.555], [5.759, 1.071, 5.811], [3.595, 9.379, 7.408], [4.629, 7.119, 13.876], [7.001, 2.676, 9.57], [9.48, 6.137, 7.03], [0.31, 2.364, 12.677], [8.721, 3.647, 7.381], [3.735, 7.748, 5.399], [1.698, 9.197, 9.837], [0.486, 8.895, 5.774], [9.519, 2.742, 9.836], [8.398, 7.833, 11.282], [1.92, 6.02, 6.578], [4.563, 8.34, 8.212], [0.159, 1.172, 14.561], [1.916, 9.595, 5.329], [5.317, 4.32, 10.705], [0.292, 7.362, 5.204], [5.384, 9.582, 10.633], [6.008, 6.388, 14.239], [8.717, 0.44, 5.905], [3.476, 9.358, 5.779], [0.119, 4.393, 5.622], [10.071, 3.192, 6.616], [8.215, 3.717, 9.902], [9.642, 1.796, 5.904], [0.574, 0.648, 8.404], [2.746, 8.22, 12.428], [1.511, 0.059, 12.087], [6.146, 4.934, 13.378], [8.234, 5.179, 7.518], [9.003, -0.106, 11.864], [5.866, 0.78, 7.407], [6.324, 6.026, 21.642], [1.394, 3.436, 17.211], [4.576, 7.139, 21.351], [6.29, 6.973, 17.647], [6.323, 4.653, 23.114], [4.369, 4.58, 19.041], [1.077, 3.362, 22.742], [6.296, 8.374, 19.275], [2.826, 4.653, 23.113], [6.362, 0.47, 19.457], [8.076, 8.612, 22.738], [3.01, 1.825, 17.772], [1.078, 9.868, 21.155], [2.854, 0.484, 19.452], [8.271, 4.527, 19.053], [7.773, 2.958, 17.944], [2.824, 6.026, 21.64], [2.825, 9.903, 23.114], [9.826, 0.779, 21.638], [9.825, 4.656, 23.115], [2.826, 2.212, 23.169], [6.326, 7.462, 23.167], [1.058, 9.73, 18.979], [1.077, 4.617, 21.158], [9.852, 7.164, 17.83], [9.866, 5.856, 19.51], [4.743, 8.233, 17.28], [6.37, 6.041, 15.743], [8.02, 8.155, 17.468], [8.074, 4.617, 21.159], [8.076, 3.362, 22.742], [2.778, 8.527, 18.871], [9.826, 2.214, 23.166], [2.825, 7.462, 23.164], [4.576, 1.891, 21.352], [9.826, 7.465, 23.166], [2.728, 3.316, 19.237], [9.74, 6.97, 15.452], [9.83, 8.527, 19.3], [8.074, 9.867, 21.154], [1.048, 4.173, 15.101], [9.779, 0.535, 19.534], [9.982, 3.321, 19.171], [4.266, 5.795, 17.477], [8.075, 7.142, 21.35], [2.777, 5.827, 19.572], [6.334, 5.527, 19.299], [6.335, 1.564, 17.493], [4.617, 0.399, 17.475], [6.415, 2.108, 15.642], [9.688, 1.767, 17.908], [6.325, 0.776, 21.641], [2.909, 1.61, 15.857], [4.888, 2.935, 18.011], [9.825, 9.905, 23.108], [1.077, 8.612, 22.738], [4.575, 9.864, 21.157], [1.077, 1.894, 21.351], [8.013, 9.576, 19.033], [1.162, 4.592, 19.019], [4.576, 4.615, 21.156], [6.326, 2.212, 23.168], [6.326, 9.903, 23.113], [4.576, 8.61, 22.74], [1.113, 6.038, 17.562], [8.075, 1.893, 21.35], [2.825, 0.777, 21.642], [2.794, 7.269, 17.241], [1.075, 7.142, 21.349], [4.604, 9.553, 18.972], [9.825, 6.028, 21.642], [4.576, 3.361, 22.74], [9.608, 5.342, 13.297], [8.946, 2.409, 13.844], [1.201, 5.203, 12.301], [7.838, 3.896, 15.504], [4.621, 1.332, 14.536], [7.818, 4.133, 11.453], [0.834, 8.585, 17.226], [0.66, 3.629, 16.104], [9.902, 7.987, 14.908], [1.698, 10.278, 15.456], [7.79, 1.6, 12.075], [10.116, 1.941, 13.781], [1.0, 0.772, 17.606], [10.666, 5.256, 12.814], [5.623, 1.876, 12.397], [3.773, 9.792, 14.246], [7.208, 7.342, 13.639], [9.926, 3.166, 16.291], [8.372, 5.634, 17.447], [8.176, 0.441, 17.483]]}, "run_times": ["melt and quench of 2 cells with the learned potential PET-MAD, 64 runs (164 atoms): 2,156 to 4,932 s each on 4 vCPUs (AMD EPYC, Intel Xeon).", "r²SCAN relaxation, 125 runs (164 atoms): 141 to 1,114 s each on 16 vCPUs (AMD EPYC, Intel Xeon).", "HSE06 single point, 4 runs (164 atoms): 451 to 696 s each on 16 vCPUs (AMD EPYC)."]}